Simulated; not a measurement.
{"formula": "La2Br5", "space_group": "P2_1/m", "property": "band gap and magnetic moments under pressure", "method": {"name": "r²SCAN+rVV10, from cells of slightly less and more volume with the shape and atoms relaxed, at 0 K", "program": "dft", "known_error": "In our tests of r²SCAN on nine mostly stiff crystals without moments, the gap's dE/d ln V was on average 1.0 eV from the measured one and its dE/dP 7 meV per GPa, though a soft crystal's error per GPa can be many times that, and those tests say nothing of a magnet's slopes."}, "notes": ["The remaining notes are on the crystal's structure and ground state.", "r²SCAN+rVV10 can choose the wrong magnetic order, or give one to a crystal that really has none."], "caution": "Some of these results are doubtful; see the notes after them.", "values": {"gap_slope_with_pressure_meV_per_GPa": -27.8, "gap_slope_with_log_volume_eV": 0.79, "least_direct_gap_slope_with_log_volume_eV": 0.05, "log_moment_slope_with_log_volume": 0.08, "hydrostatic_bulk_modulus_GPa": 28.2}, "structure": {"cell": {"a": 7.822, "b": 4.267, "c": 13.434, "beta": 91.58}, "sites": [["La", "2e", 0.0703, 0.25, 0.3373], ["La", "2e", 0.5731, 0.25, 0.8404], ["Br", "2e", 0.1518, 0.25, 0.5685], ["Br", "2e", 0.3073, 0.25, 0.0104], ["Br", "2e", 0.6526, 0.25, 0.6194], ["Br", "2e", 0.6747, 0.25, 0.2308], ["Br", "2e", 0.9573, 0.25, 0.825]], "relaxed_in": "r²SCAN+rVV10", "starting_structure": "a measured one from the Crystallography Open Database"}, "ground_state": {"method": "r²SCAN+rVV10", "program": "dft", "energy_above_hull_meV_per_atom": 0, "band_gap_eV": 0.71, "magnetic_order": "antiferromagnetic", "kind_of_order_is_decided_in_this_method": false}, "notes_on_the_results": {"notes": ["With 2% less and more volume (steps of 0.02 in ln V), and the shape and atoms relaxed, in the same magnetic order, the pressure changes by +0.61 and −0.52 GPa, which is a bulk modulus of 28.2 GPa. Each 1% of volume changes a by 0.42%, b by 0.21% and c by 0.37%, and the angles too.", "The r²SCAN+rVV10 gap changes by −15 meV when squeezed and by +17 meV when stretched, so dE/d ln V is 0.79 eV and dE/dP is −27.8 meV per GPa.", "The least direct gap changes by −2 meV when squeezed and by 0 meV when stretched, so its dE/d ln V is 0.05 eV and its dE/dP is −1.8 meV per GPa. The two sides differ, so that slope is rough.", "The integral of the spin density's size, which is 0.14 μB per atom, changes by −0.16% when squeezed and by +0.15% when stretched, so d ln m/d ln V is 0.08.", "A slope of under 1 eV in the volume is within the method's error, so even its sign is unsure.", "The remaining notes are on the crystal's structure and ground state.", "The magnetic order is undecided, since the lowest states are too close to rank with confidence.", "The gap depends on the order: in r²SCAN+rVV10 and on the same k-points, another state, with a net moment of 1.0 μB per formula unit, has a gap that is 0.21 eV narrower.", "Where a spin is spread over several atoms, as here, the gap in r²SCAN+rVV10 was typically about half of HSE06's in our tests."]}, "run_times": {"this_property": ["r²SCAN+rVV10 relaxation in a fixed cell, 7 runs (28 atoms, 48 k-points, spin-polarised): from 35 s (3 steps) to 89 s (4 steps) on 16 vCPUs (AMD EPYC), summing to 7.1 min.", "r²SCAN+rVV10 single point with band energies, 3 runs (28 atoms, 48 k-points, bands at 26 k-points, spin-polarised): 42 to 47 s each on 16 vCPUs (AMD EPYC), summing to 2.2 min.", "Together these used 2.5 vCPU-hours."]}}